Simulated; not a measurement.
{"formula": "Ag3ScF6", "space_group": "P6_322", "property": "band gap", "method": {"name": "HSE06, without phonons or spin–orbit coupling, but for the values that name the coupling", "program": "dft", "known_error": "In our tests on 80 compounds of Cu or Ag, HSE06 missed the measured gap by 0.35 eV on average, and was usually too narrow."}, "notes": ["HSE06's band edges were sought on its k-mesh, at points where the ground state's bands lie at or near their edges, and where its own levels pointed to a narrower gap. So a place that symmetry doesn't fix is usually taken from those bands, and is only rough.", "The change that spin–orbit coupling makes to the gap is from HSE06 made self-consistent with it.", "Coordinates of k are in the reciprocal axes of the conventional cell."], "values": {"band_gap_eV": 3.65, "gap_type": "indirect", "valence_top_at": "near k = (0, 0, 0.36)", "conduction_bottom_at": "Γ", "least_direct_gap_eV": 3.68, "least_direct_gap_at": "Γ", "band_gap_with_spin_orbit_eV": 3.51, "gap_type_with_spin_orbit": "indirect, but nearly direct", "least_direct_gap_with_spin_orbit_eV": 3.53}, "structure": {"cell": {"a": 5.696, "c": 10.866}, "sites": [["Ag", "2a", 0, 0, 0], ["Ag", "4f", "1/3", "2/3", 0.5541], ["Sc", "2c", "1/3", "2/3", 0.25], ["F", "12i", 0.0649, 0.3748, 0.1363]], "relaxed_in": "r²SCAN", "starting_structure": "a calculated one from the Alexandria database"}, "ground_state": {"method": "r²SCAN", "program": "dft", "energy_above_hull_meV_per_atom": 45, "band_gap_eV": 2.13, "magnetic_order": "none"}, "notes_on_the_results": {"notes": ["At their nearest, the two edges' k-points lie 0.21 Å⁻¹ apart."]}, "run_times": {"this_property": ["HSE06 single point with band energies (20 atoms, 48 k-points, bands at 5 k-points): 81 s on 16 vCPUs (AMD EPYC).", "r²SCAN+SOC single point with band energies (20 atoms, 32 k-points, with a search for the band edges over many further k-points): 27 s on 16 vCPUs (AMD EPYC).", "HSE06+SOC single point with band energies (20 atoms, 48 k-points, bands at 1 k-point): 4.2 min on 32 vCPUs (AMD EPYC).", "Together these used 2.7 vCPU-hours."]}}